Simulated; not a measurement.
{"defect": "a dangling bond on Ge, backed by two Ge and one Si", "passivant": "F", "place": "0.5 Å into the Si₀.₂₅Ge₀.₇₅ from interface 2, relaxed Si₀.₂₅Ge₀.₇₅(001) under SiO₂", "stack": "SiO₂ on relaxed Si₀.₂₅Ge₀.₇₅(001)", "series": ["one dangling bond's passivants (at H109, a dangling bond on Ge, backed by two Ge and one Si) in a stack of SiO₂ on relaxed Si₀.₂₅Ge₀.₇₅(001), by the passivant", "F on the dangling bonds in a stack of SiO₂ on relaxed Si₀.₂₅Ge₀.₇₅(001)", "F, at the dangling bond that H109 leaves in a stack of SiO₂ on relaxed Si₀.₇₅Ge₀.₂₅(001), and in stacks of the same bonding, by the channel's share of Ge"], "model": "The clean cell has 212 atoms and is 11.2 × 11.2 Å in the plane. It repeats 18 Å of Si₀.₂₅Ge₀.₇₅ and 12 Å of amorphous SiO₂, with no vacuum. In the plane the Si₀.₂₅Ge₀.₇₅ has r²SCAN's lattice constant (a = 5.611 Å). The alloy is ordered, but its atoms that bond to the film's anions are all Si, and those that bear H are Ge. Its band edges are those of a 16-atom cell of another order, which in r²SCAN lay within 0.06 eV (about 10% of the gap) of the mean of six random 64-atom ones. The film is one small, fully bonded network of about 2.2 g/cm³, which stands in for the glass. The channel's atoms with one, two and three bonds to O number 5, 2 and 1 at interface 1, and 4, 3 and 2 at interface 2. The cell has the bonds of a model of SiO₂ on relaxed Si₀.₅Ge₀.₅(001). That is one of 48 networks that were annealed by switching bonds under a model of springs, with four H atoms on chosen sorts of site. The learned potential PET-MAD relaxed the lowest, and r²SCAN chose among eight for a low energy, a clean gap, a small field in the channel and a usual density. The cell was aged until 47 anneals and pushes with PET-MAD proposed nothing that r²SCAN put 0.01 eV lower. r²SCAN then relaxed its atoms and its period. A real interface has many local structures, and this is only one. The alloy's order has two planes of pure Ge and two of half Ge in turn, which a trend with depth will follow.", "method": "Plane-wave PAW DFT in our DFT code, with waves that fade out about a cutoff of 510 eV and end at 561, the one k-point (¼, ¼, ¼) and 0.01 eV of Gaussian smearing. The meta-GGA r²SCAN and the screened hybrid HSE06 each relaxed all the atoms, at a fixed lattice. The learned potential PET-MAD, which knows no charge, relaxed 10 starts of the bare defect and 40 with the passivant, and proposed their forms. Rough neutral single points, and then the relaxed states' orbitals, suggested which charges could be stable with the Fermi level between about -1.6 and 2.5 eV on HSE06's scale below. No charge past ±4 was tried, nor past ±2 in a cell that differs from the clean one only by an O atom or an added H. r²SCAN relaxed the likeliest forms, and any that were built by rule, with the charge +1, 0 or −1 when bare and 0 with the passivant. In each charge that the passivated one held, it also relaxed any new form among the lowest two that another learned potential found from those forms and 32 or more distortions. For the passivated defect that search had two rounds, whose starts and forms are counted together, repeats included. The second had more and other distortions, and handed up to twice as many forms to r²SCAN. HSE06 relaxed the lowest of them, and further starts. Each charge's lowest state was then solved again with a free spin and a search for lower electronic states. A charge counts only if it stays at the defect, and its periodic images are removed by this study's own solution of Komsa and Pasquarello's model for layered dielectrics. The single points are only of the charges that HSE06 holds. So small a cell can't show a shallow level. A layer's band edges are calculated apart, in the same functional on a k-mesh, and lined up by the potential at its inner atoms. They are the bulk material's, and lack a thin layer's confinement, though a monolayer's are those of the lone sheet. A crystal's have r²SCAN's shift from spin–orbit coupling, which nothing else has, and a glass's lie in the tails of its bands. No energy has vibrations or temperature.", "known_errors": "Against 10 measured activation energies of H₂'s reaction with dangling bonds and of the H's loss, with zero-point terms, HSE06 was 0.35 eV off on average (16% of their size). That missed our marks, but beat predicting no change between like cases. The others' mean misses were: HISS 0.36 eV (17%), r²SCAN 0.39 eV (18%). At the Si and Ge of a channel, its barriers counted from H₂ in the gas were on average 0.33 eV too low (21%), and its energies to free an H atom 0.48 eV too high (18%). Some of the measured barriers count from H₂ dissolved in the oxide, which could move that first error by 0.1 eV (6%) either way. Those are all in Si, SiGe, SiC or SiO₂, and no other material's, passivant's or step's energy was checked. r²SCAN's anharmonic X–H stretches were on average 2.6% from 12 measured ones, some of them on free surfaces. That failed our check, as it did no better between like cases than predicting no change. Against 10 measured levels of dangling bonds at Si and SiC under SiO₂, HSE06 was 0.58 eV off on average (28% of the gap). That failed our check, as it did no better between like cases than predicting no change. On Si its +1/0 levels were on average 0.31 eV too low (28%), and its 0/−1 levels 0.13 eV too high (12%). On SiC those of a C adatom over a second-layer C, which may not be the measured centre, were 2.01 eV too high (62%). Against 46 measured levels of main-group defects in bulk crystals, placed in the middle of such stacks' channels, HSE06 gave a value for 43, and was 0.13 eV off on average (7% of the gap). That missed our marks, but beat predicting no change between like cases. Against 24 measured levels of transition metals placed likewise, HSE06 was 0.18 eV off on average (13% of the gap). That passed our check. Against 9 measured levels in insulators, which are less surely assigned, HSE06 gave a value for 7, and was 0.54 eV off on average (8% of the insulator's calculated gap), mostly too low. That missed our marks, but beat predicting no change between like cases. Against 36 measured valence offsets at insulators, HSE06 was 0.73 eV off on average (36% of their size), mostly too low. That missed our marks, but beat predicting no change between like cases. HSE06's isotropic hyperfine couplings were a median of 22% from 9 measured ones. That missed our marks, but beat predicting no change between like cases. This stack's HSE06 barrier for electrons from Si₀.₂₅Ge₀.₇₅ into amorphous SiO₂, as a mean over its interfaces, is 0.81 eV (26%) under one laboratory's measurement. A 4×4 k-mesh moved r²SCAN's formation energies of seven defects by up to 0.03 eV (about 1%) in a stack on Si that is 12 Å wide, and a Si vacancy's by 0.18 eV (about 5%) in one of 11 Å. The search for forms had one round unless the method says two, and it can miss a lower one, above all in a glass. After one round, a harder search put some charge over 0.1 eV lower in r²SCAN in 18 of 70 random defects, by 0.55 eV on average (19% of those formation energies) and up to 1.3. After two, a third round did so in 8 of 50 others, by 0.47 eV on average (23% of those formation energies) and up to 1.0. A state with fewer than two unpaired electrons had our DFT code's light search for lower electronic states, and its standard one lowered none of 180 such states. In 139 defects, VASP's r²SCAN levels on the same structures differed by 0.02 eV on average (0.8% of the first layer's HSE06 gap). In 73 cases drawn at random, a wider search from another seed found a passivated form over 0.1 eV lower in r²SCAN for 21, by up to 3.44 eV (74% of its binding energy). In 69 cases, VASP's r²SCAN binding energy on the same structures differed by 0.03 eV on average (0.5%).", "notes": ["The stack was built round an H atom at this site, so a larger passivant may have less room than one that was there as the insulator grew.", "In each charge the search preferred forms in which the passivant stays as a cap on that atom. One with other bonds can be lower.", "The lone interstitial: In HSE06's charge +1 it brings the new bonds Ge53–F213 and Ge63–F213. In HSE06's charge −1 it brings the new bond Si68–F213.", "Bare: At a level outside the gap of Si₀.₂₅Ge₀.₇₅, one of the two charges would in time give its carrier to those bands. It stays at the defect here, since this thin cell's gap is wider or its own atoms hold it.", "With the passivant: No other charge was run, as no form had an orbital at the defect that could take one in that range. This cell can't show a shallow level."], "conventions": "Edges, levels and orbitals count from each functional's own valence edge of Si₀.₂₅Ge₀.₇₅, where that layer comes nearest to the bare defect, though a lone interstitial inside that layer counts from the edge at its own place. A built-in field makes that edge vary with depth, which moves any energy that changes the charge. A binding energy is what it takes to remove the passivant, and a reaction energy is negative where passivation gives energy off. An energy at an edge or at mid-gap has the Fermi level there in Si₀.₂₅Ge₀.₇₅, and each defect in its lowest held charge. Atoms keep their numbers in the clean stack, added ones follow those, and z runs across the layers. Each near atom is at its periodic image nearest the defect, so a bond may cross the cell's edge. An IAO charge is an atom's charge in our DFT code's intrinsic atomic orbitals.", "band_edges_eV": {"HSE06": {"Si₀.₂₅Ge₀.₇₅": {"valence": 0.0, "conduction": 0.83}, "amorphous SiO₂": {"valence": -4.38, "conduction": 3.09}}, "HISS": {"Si₀.₂₅Ge₀.₇₅": {"valence": 0.0, "conduction": 1.11}, "amorphous SiO₂": {"valence": -4.92, "conduction": 3.62}}, "TASK": {"Si₀.₂₅Ge₀.₇₅": {"valence": 0.0, "conduction": 0.82}, "amorphous SiO₂": {"valence": -4.14, "conduction": 4.36}}, "r²SCAN": {"Si₀.₂₅Ge₀.₇₅": {"valence": 0.0, "conduction": 0.48}, "amorphous SiO₂": {"valence": -3.74, "conduction": 2.62}}, "G₀W₀ from HSE06, in the bulk crystal, on HSE06's scale, with no like correction to the defect's levels": {"known_error": "G₀W₀'s edges aren't shown to be better than the hybrids'. It has no vertex terms or vibrations, its gap of Si is 1.41 eV, or 26% over the 1.12 measured at room temperature, and a start from r²SCAN made seven crystals' gaps 6 to 15% narrower.", "Si₀.₂₅Ge₀.₇₅": {"valence": -0.53, "conduction": 0.48}}}, "binding_energy_eV": {"against a free F atom": {"with both in charge 0": {"HSE06": 4.8, "HISS": 4.9, "r²SCAN": 4.97}, "at the valence edge": {"HSE06": 4.8, "HISS": 4.9, "r²SCAN": 4.77}, "at mid-gap": {"HSE06": 4.4, "HISS": 4.64, "r²SCAN": 4.53}, "at the conduction edge": {"HSE06": 3.98, "HISS": 4.09, "r²SCAN": 4.29}}, "against interstitial F, as found at one place 8.6 Å into the Si₀.₂₅Ge₀.₇₅": {"at the valence edge, where HSE06 gives that the charge +1": {"HSE06": 2.31, "r²SCAN": 2.02}, "at mid-gap, where HSE06 gives that the charge −1": {"HSE06": 1.72, "r²SCAN": 1.55}, "at the conduction edge, where HSE06 gives that the charge −1": {"HSE06": 0.89, "r²SCAN": 1.07}}}, "reaction_energy_at_mid-gap_eV": {"exchanging atoms with F₂ molecules": {"HSE06": -3.62, "HISS": -3.99, "r²SCAN": -3.67}, "from HF, giving off 1/2 H₂": {"HSE06": -0.72, "HISS": -0.95, "r²SCAN": -0.86}}, "effect on the gap of Si₀.₂₅Ge₀.₇₅": {"bare, it has a deep level in the gap; with the passivant, it is neutral across the gap": ["HSE06", "HISS"], "bare, it has the charge −1 across the gap, as a fixed charge or an ionised acceptor; with the passivant, it is neutral across the gap": ["r²SCAN"]}, "lowest_held_charges_as_the_Fermi_level_rises_through_that_gap": {"bare": {"HSE06": ["0", "−1"], "HISS": ["0", "−1"], "TASK": ["−1"], "r²SCAN": ["−1"]}, "passivated": {"HSE06": ["0"], "HISS": ["0"], "r²SCAN": ["0"]}}, "charge_transition_levels_eV": {"bare": {"+1/0": {"HSE06": -0.54, "HISS": -0.44, "TASK": -0.92, "r²SCAN": -0.72}, "0/−1": {"HSE06": 0.01, "HISS": 0.3, "TASK": -0.16, "r²SCAN": -0.2}}, "passivated": "No deep level was found."}, "agreement_of_the_functionals": {"spread_of_the_binding_energy_at_mid-gap": "0.24 eV, or 5% of HSE06's binding energy", "all_give_the_reaction_with_the_elements_one_sign": true, "all_give_one_effect_on_the_gap": false}, "bare_at_mid-gap_in_HSE06": [{"charge": "−1", "net_spin_moment_mu_B": 0, "atoms": [{"atom": "Ge3", "bonds_angstrom": {"Si108": 2.399, "Ge12": 2.517, "Ge11": 2.541}, "bond_angles_degrees": [87.2, 96.8, 100.3], "iao_charge": -0.26, "iao_charge_in_the_clean_stack": -0.01}], "largest_move_of_a_host_atom_angstrom": {"within 5 Å": 0.47, "beyond": 0.1}, "localised_orbitals": [{"eV": -0.39, "spin": "both", "filling": 1.0, "share_on_the_near_atoms": 0.49, "largest_shares": {"Ge3": 0.27, "Ge12": 0.07, "Ge17": 0.05}}], "included_correction_for_periodic_images_eV": 0.05}], "passivated_in_HSE06": [{"charge": "0", "net_spin_moment_mu_B": 0, "atoms": [{"atom": "F213", "bonds_angstrom": {"Ge3": 1.759}, "iao_charge": -0.54}, {"atom": "Ge3", "bonds_angstrom": {"F213": 1.759, "Si108": 2.347, "Ge12": 2.455, "Ge11": 2.48}, "bond_angles_degrees": [100.9, 103.0, 107.8, 109.6, 115.8, 119.5], "iao_charge": 0.47, "iao_charge_in_the_clean_stack": -0.01}], "new_bonds_angstrom": {"Ge3–F213": 1.76}, "largest_move_of_a_host_atom_angstrom": {"within 5 Å": 0.12, "beyond": 0.05}, "included_correction_for_periodic_images_eV": 0.0, "near_atoms_angstrom": {"Ge3": [-0.61, -0.55, 0.32], "F213": [0.61, 0.55, -0.32], "Ge12": [0.71, -2.09, 1.7], "Si108": [-2.14, -1.41, -1.24], "Ge11": [-2.12, 0.77, 1.78], "O200": [-1.65, 1.73, -2.04], "O111": [3.25, 1.46, 0.25], "O110": [1.41, 3.28, 0.25], "O163": [-2.87, -2.29, -0.1], "O172": [-3.18, -0.33, -1.87], "Ge20": [2.09, -0.6, 3.07], "Ge19": [-0.61, 2.15, 3.1], "O211": [-1.72, -2.4, -2.44], "O177": [0.62, 1.96, -3.35], "Si15": [3.69, 0.5, 1.5], "Si4": [2.84, 2.87, -0.42], "Si10": [0.57, 3.73, 1.6], "Si122": [-0.86, 2.53, -3.2], "O191": [2.76, 2.69, -2.06]}}], "higher_forms_with_the_passivant": {"charge 0": {"r²SCAN": [{"eV_higher": 0.51, "net_spin_moment_mu_B": 0, "new_bonds_angstrom": {"Ge3–F213": 1.78, "Si4–Si15": 2.46, "Si7–O111": 1.63}, "broken_bonds_angstrom": {"Si4–O111": 3.08, "Si7–Si15": 3.01}}, {"eV_higher": 0.95, "net_spin_moment_mu_B": 0, "new_bonds_angstrom": {"Si1–O110": 1.62, "Ge3–F213": 1.78, "Si4–Si10": 2.51}, "broken_bonds_angstrom": {"Si1–Si10": 3.04, "Si4–O110": 3.22}}]}}, "run_times": ["r²SCAN relaxation in our DFT code, 27 runs (211 to 213 atoms): 55 to 413 s each on 16 vCPUs (AMD EPYC, AMD EPYC 9R45, Intel Xeon, Intel Xeon 6975P-C).", "search of the defect's forms with the learned potential PET-MAD, 5 runs (211 to 213 atoms): 143 to 275 s each on 16 vCPUs (AMD EPYC).", "r²SCAN single point with a search for lower states in our DFT code, 8 runs (211 to 213 atoms): 139 to 475 s each on 16 vCPUs (AMD EPYC, Intel Xeon).", "r²SCAN rough single points on the proposed forms in our DFT code, 7 runs (211 to 213 atoms): 39 to 163 s each on 16 vCPUs (AMD EPYC, Intel Xeon, Intel Xeon 6975P-C).", "HSE06 relaxation in our DFT code, 4 runs (212 to 213 atoms): 328 to 610 s each on 16 vCPUs (AMD EPYC, Intel Xeon).", "HSE06 single point with a search for lower states in our DFT code, 4 runs (211 to 212 atoms): 36 to 41 s each on one H200.", "HSE06 relaxation in our DFT code, 3 runs (211 atoms): 19 to 26 s each on one H200.", "HISS single point with a search for lower states in our DFT code, 2 runs (211 atoms): 52 to 66 s each on one H200.", "HISS single point with a search for lower states in our DFT code, 2 runs (211 to 212 atoms): 58 to 64 s each on one H100.", "TASK single point with a search for lower states in our DFT code, 4 runs (211 to 212 atoms): 135 to 257 s each on 16 vCPUs (AMD EPYC).", "relaxations with a learned potential, and not DFT, 8 runs (212 to 213 atoms): 5 to 11 s each on one shared H100.", "HSE06 single point with a search for lower states in our DFT code (212 atoms): 2,994 s on 32 vCPUs (Intel Xeon).", "HISS single point with a search for lower states in our DFT code (212 atoms): 1,865 s on 32 vCPUs (Intel Xeon).", "HSE06 relaxation in our DFT code, 2 runs (213 atoms): 580 to 602 s each on 32 vCPUs (AMD EPYC).", "HSE06 single point with a search for lower states in our DFT code, 3 runs (213 atoms): 38 to 43 s each on one H100."]}